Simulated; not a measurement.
{"formula": "La2Cu3Sn6", "space_group": "Cmcm", "property": "electric field gradients and quadrupole couplings", "method": {"name": "r²SCAN", "program": "dft", "known_error": "In our tests on 74 crystals, 83 quadrupole couplings of various elements lay typically 10% from the measured ones, and within 25% four times in five, though small ones can be far off."}, "notes": ["The gradients are for atoms at rest. Vzz is the tensor's principal value of largest size. A coupling is the size of eQVzz/h, for the isotope's tabulated quadrupole moment Q (Stone, IAEA, INDC(NDS)-0833, 2021). A site's number counts its element's sites in the structure's order.", "Spin–orbit coupling is left out, which can move the gradients at and beside Sn. In our tests it moved some heavy elements' by next to nothing, and Bi's in Bi₂Se₃ by over half.", "The remaining notes are on the crystal's structure and ground state.", "r²SCAN puts grey tin, the reference for Sn, about 0.1 eV per atom too far below white tin, the metal (against the real difference in Mehl et al., arXiv:2010.07168). So a metal's formation energy can be about 0.1 eV too high for each Sn atom, as our fit to measured intermetallics also finds, with a wide scatter. That changes its energy above the hull only where elemental Sn is a competing phase."], "caution": "Some of these results are doubtful; see the notes after them.", "structure": {"cell": {"a": 6.378, "b": 25.761, "c": 6.384}, "sites": [["La", "4c", 0, 0.0933, 0.25], ["La", "4c", 0, 0.4065, 0.25], ["Cu", "4c", 0, 0.8511, 0.25], ["Cu", "8e", 0.2675, 0, 0], ["Sn", "4c", 0, 0.5572, 0.25], ["Sn", "4c", 0, 0.952, 0.25], ["Sn", "16h", 0.2342, 0.3054, 0.5163]], "relaxed_in": "r²SCAN", "starting_structure": "a guess, made by putting other elements into another crystal's structure, and relaxing or resizing it with learned potentials"}, "values": {"sites": {"La1": {"Vzz_1e21_V_per_m2": 3.05, "asymmetry": 0.35, "isotope": "139La", "quadrupole_coupling_size_MHz": 15.2, "highest_NQR_line_MHz": 3.21}, "La2": {"Vzz_1e21_V_per_m2": 1.25, "asymmetry": 0.55, "isotope": "139La", "quadrupole_coupling_size_MHz": 6.25, "highest_NQR_line_MHz": 1.3}, "Cu1": {"Vzz_1e21_V_per_m2": -2.01, "asymmetry": 0.01, "Vzz_axis": "along b (towards a neighbouring Sn)", "isotope": "63Cu", "quadrupole_coupling_size_MHz": 10.7, "highest_NQR_line_MHz": 5.33}, "Cu2": {"Vzz_1e21_V_per_m2": -0.58, "asymmetry": 0.87, "Vzz_axis": "at 69° to its shortest bond (to Sn)", "isotope": "63Cu", "quadrupole_coupling_size_MHz": 3.1, "highest_NQR_line_MHz": 1.74}, "Sn1": {"Vzz_1e21_V_per_m2": 11.1, "asymmetry": 0.06}, "Sn2": {"Vzz_1e21_V_per_m2": 1.34, "asymmetry": 0.34}, "Sn3": {"Vzz_1e21_V_per_m2": -10.6, "asymmetry": 0.04}}}, "ground_state": {"method": "r²SCAN", "program": "dft", "energy_above_hull_meV_per_atom": 1, "magnetic_order": "none"}, "notes_on_the_results": {"notes": ["At Cu2, a coarser mesh of k-points changes the gradient by 6%.", "By Löwdin's projections, Cu1's d orbitals hold 9.73 electrons, and dxy + dx²−y² − (dxz + dyz)/2 − dz² is −0.04, with z along the axis of Vzz; Cu2's d orbitals hold 9.73 electrons, and dxy + dx²−y² − (dxz + dyz)/2 − dz² is 0.00, with z along the axis of Vzz. These counts move charge from anions to cations, so they compare only between sites with like neighbours, and to about 0.03 electron. A positive imbalance makes Vzz more positive, but uneven p orbitals, which aren't counted, often outweigh it.", "At La1, La2, Sn1, Sn2 and Sn3, a coarser mesh of k-points may change the gradient by up to a quarter, or by 0.04 × 10²¹ V/m² where it is small.", "Where the asymmetry is near 1, Vzz's sign and axis say little.", "The remaining notes are on the crystal's structure and ground state.", "Learned potentials relaxed some other structures of this formula and put them higher, and DFT didn't calculate them, so one may still be lower."]}, "run_times": {"this_property": ["r²SCAN single point with electric field gradients, 2 runs (22 atoms): 22 s (160 k-points) and 65 s (384 k-points) on 16 vCPUs.", "r²SCAN single point (22 atoms, 160 k-points): 69 s on 16 vCPUs (Intel Xeon).", "Together these used 42 vCPU-minutes."]}}